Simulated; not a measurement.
{"material": "amorphous SiO₂/largely crystalline HfO₂ with an oxide layer of 75% Lu and 25% Ca", "family": "dipole layers between amorphous silica and largely crystalline hafnia", "design": {"dopant": "Ca", "codopant": "Lu", "share": 75}, "added_cations_1e14_per_cm2": {"Ca": 1.81, "Lu": 5.44}, "method": "Learned potentials made this structure. NEP89 quenched the two films, and PET-MAD relaxed them, and then, with every mass set to 25 u, melted the middle of the stack at 5000 K, held it at 3200 K for 4.5 ps, cooled it to 1400 K in 9 ps and then to 100 K, and relaxed it. r²SCAN at 500 eV (PAW, Γ point, dipole correction) then relaxed it for up to 12 steps, towards 0.12 eV/Å. Atoms tagged 0 stayed where the potentials put them, and those tagged 2 moved as one body. The undoped stacks' and crystalline oxides' values were calculated beforehand in the DFT code, with the same PAW files. A threshold shift is the vacuum step of a blank, which is the same stack with a layer of HfO₂, less this stack's.", "check_against_measurements": "This method missed its check: for six elements, differences between mean shifts were 0.32 V off, where 0.25 was allowed and predicting no change gives 0.44. That supports a large change's direction, and not its size. The other quantities are unchecked. No measured shift was compared for Ca. No measured shift was compared for Lu.", "limits": "There is no silicon channel, gate metal or fixed charge, and the layer was put at the interface by hand. The potentials have no explicit long-range electrostatics. PET-MAD's energies favour large dipoles more than r²SCAN's do, so it probably exaggerates differences between layers. The slab's free faces can set its gap. The melt's height is fixed by an assumed volume for each oxide, which the added thickness mostly repeats.", "note": "This is one small glass. Its step scatters from glass to glass by 0.6 to 1.2 V, depending on the layer, so only the mean of many is a prediction. A state's shares are as the DFT code divides it among the atoms, and another division would give other shares.", "zero_of_the_shifts": "The blank only adds HfO₂ to HfO₂, which should shift nothing, yet its vacuum step lies 0.26 ± 0.05 V from that of the stack with no layer, for an unknown cause. So the zero of these shifts is unsure by about that much, and those from the blank were mostly more negative than the measured ones.", "threshold_shift_of_all_cells_V": {"mean": -0.442, "standard_error": 0.078, "cells": 128, "mean_from_the_stack_with_no_layer": -0.178}, "r2SCAN": {"vacuum_step_hafnia_less_silica_eV": -0.815, "slab_gap_eV": 4.472, "highest_filled_state_shares": {"O": 0.88, "Si": 0.0, "Hf": 0.03, "Ca": 0.01, "Lu": 0.08}, "lowest_empty_state_shares": {"O": 0.4, "Si": 0.0, "Hf": 0.59, "Ca": 0.0, "Lu": 0.0}, "threshold_shift_V": -0.136, "largest_force_left_eV_per_angstrom": 0.908, "dopants": {"Ca": {"effective_coordination_number": 4.58, "oxygen_bond_angstrom": 2.366, "share_of_its_oxygens_on_Si": 0.45, "share_of_its_oxygens_on_Hf": 0.55}, "Lu": {"effective_coordination_number": 5.45, "oxygen_bond_angstrom": 2.214, "share_of_its_oxygens_on_Si": 0.38, "share_of_its_oxygens_on_Hf": 0.75}}, "Si_O_Si_bridges": 40, "oxygens_on_one_Si": 16, "O_O_bonds": 0}, "structure_from_the_learned_potentials": {"cell_angstrom": [10.5, 10.5, 29.0], "elements": "O O O O Si O O Si O O O Si O O Si O O Si O O O O O O O O O O Si O Si O Si O O Si O Si O O O O Si O Si O O Si O O Si Si Si O O Si O O O O O Si Si O Si Si O Si Si Si O O O O O O O O O O Hf Hf Hf Hf Hf O Hf O O Hf Hf O O O O O O O O Hf O O O Hf Hf O Hf O O Hf Hf O Hf O O Hf O O O O O O Hf O O Hf Hf Hf O O Hf Hf Hf O Hf O O O O O O O O O O O O Ca Lu O Lu O O Ca Lu O Lu Lu O O O O Lu", "tags": "0100001010110000100011001011011001110111011010101010100011111110001101102121212122212111221212222211221212211112222121111221121121112222111112211111111111111111111", "positions_angstrom": [[1.927, 1.31, 7.768], [8.549, 9.664, 12.841], [3.949, 4.829, 5.996], [0.362, 1.265, 5.647], [1.901, 1.433, 6.135], [4.692, 8.739, 5.512], [7.744, 5.936, 12.447], [2.369, 4.428, 6.126], [1.644, 2.034, 13.55], [0.579, 6.617, 7.57], [8.931, 8.477, 16.422], [6.213, 9.079, 19.181], [9.398, 4.539, 7.347], [5.057, 4.369, 8.197], [8.849, 8.543, 6.192], [2.846, 0.21, 5.62], [0.974, 9.676, 12.377], [0.757, 1.27, 8.884], [10.086, 7.746, 5.471], [2.122, 8.178, 5.991], [9.293, 0.939, 11.208], [8.915, 4.177, 10.953], [7.41, 8.107, 5.559], [7.438, 3.297, 8.573], [5.195, 2.908, 10.229], [5.612, 6.641, 6.806], [4.83, 7.946, 9.701], [2.453, 8.27, 10.799], [5.364, 5.053, 6.766], [0.602, 4.033, 12.177], [4.554, 2.921, 11.709], [6.166, 9.104, 7.63], [8.04, 3.655, 7.096], [3.159, 3.676, 11.988], [0.351, 5.125, 9.684], [8.991, 8.166, 9.417], [9.86, 1.13, 8.079], [0.674, 0.653, 16.136], [4.309, 1.346, 11.998], [0.549, 2.585, 9.868], [2.357, 2.89, 5.573], [8.01, 9.269, 10.144], [7.974, 5.533, 10.903], [6.804, 4.389, 6.285], [1.931, 3.533, 13.068], [1.598, 4.3, 7.582], [4.547, 9.296, 11.976], [5.981, 8.136, 6.323], [6.689, 0.471, 11.702], [1.528, 5.65, 5.372], [5.156, 0.147, 11.312], [9.491, 1.085, 6.492], [6.098, 3.883, 9.319], [8.904, 10.156, 6.04], [3.611, 9.394, 7.818], [0.962, 7.053, 6.053], [5.641, 3.614, 12.717], [10.449, 8.419, 10.072], [8.528, 6.686, 9.917], [1.273, 0.084, 9.862], [6.542, 5.094, 10.286], [8.171, 10.337, 11.383], [4.02, 7.961, 11.125], [8.875, 8.168, 7.766], [4.966, 9.235, 8.709], [0.256, 5.11, 8.085], [4.324, 6.738, 12.09], [10.494, 3.882, 10.652], [3.306, 9.262, 6.219], [1.138, 9.266, 10.818], [5.082, 0.022, 9.693], [8.444, 2.309, 6.272], [2.538, 6.48, 23.566], [2.35, 2.58, 19.331], [2.534, 1.231, 23.569], [4.004, 8.684, 15.77], [6.036, 8.92, 23.625], [9.789, 2.481, 19.341], [4.283, 1.27, 21.615], [0.644, 0.007, 17.706], [9.537, 5.109, 22.095], [4.287, 2.524, 23.199], [0.788, 7.772, 23.197], [8.505, 8.548, 14.481], [7.785, 7.773, 23.196], [2.593, 0.046, 19.944], [0.963, 6.449, 19.414], [9.768, 10.349, 19.988], [7.786, 1.273, 21.614], [0.787, 2.522, 23.198], [0.875, 1.251, 19.551], [2.537, 8.921, 23.628], [2.135, 0.063, 15.667], [0.788, 3.994, 21.809], [0.782, 1.272, 21.613], [2.537, 3.672, 23.626], [9.535, 6.477, 23.567], [7.784, 6.523, 21.612], [4.309, 6.106, 17.547], [9.306, 9.548, 18.186], [6.035, 6.48, 23.567], [9.537, 3.668, 23.62], [9.577, 5.119, 16.014], [2.539, 10.359, 22.1], [6.778, 2.664, 14.146], [6.036, 1.231, 23.569], [6.036, 5.109, 22.096], [7.924, 3.468, 17.893], [9.485, 5.623, 19.776], [7.576, 6.447, 19.44], [4.045, 1.603, 19.462], [7.786, 9.246, 21.809], [6.036, 10.36, 22.099], [9.537, 8.917, 23.62], [6.037, 3.671, 23.624], [5.466, 7.466, 16.259], [4.284, 6.521, 21.61], [5.536, 1.485, 15.032], [6.914, 6.326, 17.545], [5.757, 2.606, 19.003], [6.008, 5.256, 19.888], [4.286, 3.994, 21.809], [4.286, 7.771, 23.197], [7.773, 8.526, 19.043], [6.727, 7.625, 14.646], [7.787, 2.524, 23.197], [2.892, 5.36, 16.041], [7.73, 1.955, 19.21], [4.286, 9.244, 21.81], [2.622, 7.768, 19.05], [10.386, 6.865, 16.331], [4.165, 6.555, 19.523], [9.538, 10.359, 22.097], [0.79, 9.245, 21.81], [2.537, 5.109, 22.096], [7.786, 3.996, 21.808], [5.778, 7.779, 20.045], [3.875, 0.824, 17.638], [3.893, 3.671, 16.556], [5.343, 8.907, 17.833], [2.609, 5.348, 20.017], [9.537, 1.227, 23.57], [0.786, 6.52, 21.612], [9.81, 7.165, 14.307], [8.03, 0.558, 17.903], [1.128, 5.399, 17.642], [6.693, 4.318, 15.144], [9.314, 4.806, 13.823], [3.033, 9.391, 17.536], [0.643, 2.234, 16.44], [3.622, 1.746, 15.754], [6.006, 0.012, 19.901], [8.714, 2.485, 13.802], [2.436, 8.735, 14.11], [10.062, 3.735, 17.532], [2.113, 4.506, 14.351], [5.75, 5.836, 13.359], [5.996, 4.274, 17.356], [10.46, 7.764, 18.264], [10.08, 0.027, 15.114], [4.466, 6.118, 15.041], [1.749, 7.138, 15.707], [10.261, 0.973, 13.115]]}, "structure_after_r2SCAN": {"cell_angstrom": [10.5, 10.5, 29.0], "elements": "O O O O Si O O Si O O O Si O O Si O O Si O O O O O O O O O O Si O Si O Si O O Si O Si O O O O Si O Si O O Si O O Si Si Si O O Si O O O O O Si Si O Si Si O Si Si Si O O O O O O O O O O Hf Hf Hf Hf Hf O Hf O O Hf Hf O O O O O O O O Hf O O O Hf Hf O Hf O O Hf Hf O Hf O O Hf O O O O O O Hf O O Hf Hf Hf O O Hf Hf Hf O Hf O O O O O O O O O O O O Ca Lu O Lu O O Ca Lu O Lu Lu O O O O Lu", "tags": "0100001010110000100011001011011001110111011010101010100011111110001101102121212122212111221212222211221212211112222121111221121121112222111112211111111111111111111", "positions_angstrom": [[1.927, 1.31, 7.768], [8.551, 9.261, 12.678], [3.949, 4.829, 5.996], [0.362, 1.265, 5.647], [1.901, 1.433, 6.135], [4.692, 8.739, 5.512], [7.796, 6.009, 12.355], [2.369, 4.428, 6.126], [1.612, 1.83, 13.287], [0.579, 6.617, 7.57], [9.06, 8.051, 15.831], [6.263, 8.492, 18.856], [9.398, 4.539, 7.347], [5.057, 4.369, 8.197], [8.849, 8.543, 6.192], [2.846, 0.21, 5.62], [1.025, 9.438, 12.273], [0.757, 1.27, 8.884], [10.086, 7.746, 5.471], [2.122, 8.178, 5.991], [9.248, 0.687, 11.118], [8.881, 4.116, 10.908], [7.41, 8.107, 5.559], [7.438, 3.297, 8.573], [5.152, 2.779, 10.122], [5.612, 6.641, 6.806], [4.876, 7.885, 9.622], [2.446, 8.171, 10.543], [5.364, 5.053, 6.766], [0.579, 3.958, 12.102], [4.507, 2.751, 11.6], [6.166, 9.104, 7.63], [8.04, 3.655, 7.096], [3.149, 3.557, 11.891], [0.337, 5.116, 9.681], [8.934, 8.084, 9.381], [9.86, 1.13, 8.079], [0.833, 0.35, 15.94], [4.255, 1.196, 11.959], [0.546, 2.564, 9.851], [2.357, 2.89, 5.573], [7.863, 9.099, 10.082], [7.972, 5.482, 10.835], [6.804, 4.389, 6.285], [1.882, 3.351, 12.925], [1.598, 4.3, 7.582], [4.477, 9.129, 11.921], [5.981, 8.136, 6.323], [6.668, 0.293, 11.778], [1.528, 5.65, 5.372], [5.136, -0.007, 11.342], [9.491, 1.085, 6.492], [6.072, 3.82, 9.314], [8.904, 10.156, 6.04], [3.611, 9.394, 7.818], [0.962, 7.053, 6.053], [5.644, 3.364, 12.584], [10.386, 8.34, 10.021], [8.488, 6.564, 9.772], [1.246, 0.032, 9.819], [6.487, 4.994, 10.368], [8.122, 10.114, 11.343], [3.974, 7.838, 10.978], [8.875, 8.168, 7.766], [4.966, 9.235, 8.709], [0.256, 5.11, 8.085], [4.191, 6.594, 11.942], [10.466, 3.851, 10.612], [3.306, 9.262, 6.219], [1.132, 9.154, 10.696], [5.09, -0.021, 9.721], [8.444, 2.309, 6.272], [2.667, 5.89, 23.122], [2.491, 2.072, 19.056], [2.663, 0.641, 23.125], [4.214, 8.402, 15.456], [6.165, 8.33, 23.181], [9.865, 1.971, 19.123], [4.412, 0.68, 21.171], [0.822, -0.579, 17.352], [9.666, 4.519, 21.651], [4.415, 1.933, 22.755], [0.916, 7.182, 22.753], [8.488, 7.766, 13.944], [7.914, 7.183, 22.752], [2.679, -0.499, 19.51], [1.099, 6.012, 19.05], [9.851, 9.784, 19.524], [7.914, 0.683, 21.17], [0.916, 1.932, 22.754], [0.976, 0.769, 19.097], [2.666, 8.33, 23.184], [2.22, -0.248, 15.289], [0.917, 3.404, 21.365], [0.911, 0.681, 21.169], [2.666, 3.082, 23.182], [9.664, 5.887, 23.123], [7.912, 5.932, 21.168], [4.379, 5.514, 17.262], [9.347, 9.116, 17.671], [6.164, 5.889, 23.123], [9.666, 3.078, 23.176], [9.64, 4.738, 15.857], [2.668, 9.769, 21.656], [6.86, 2.274, 13.872], [6.165, 0.64, 23.125], [6.165, 4.519, 21.652], [8.004, 3.065, 17.71], [9.634, 5.012, 19.318], [7.718, 5.943, 18.997], [4.155, 1.064, 19.098], [7.915, 8.656, 21.365], [6.165, 9.769, 21.655], [9.666, 8.327, 23.176], [6.166, 3.081, 23.18], [5.422, 6.958, 15.984], [4.413, 5.93, 21.166], [5.812, 0.974, 14.786], [6.942, 5.871, 17.165], [5.84, 2.085, 18.67], [6.139, 4.761, 19.433], [4.415, 3.403, 21.366], [4.415, 7.181, 22.753], [7.764, 8.053, 18.376], [6.664, 7.085, 14.406], [7.916, 1.933, 22.754], [2.927, 4.809, 15.925], [7.834, 1.461, 18.906], [4.415, 8.654, 21.366], [2.641, 7.32, 18.739], [10.515, 6.485, 15.972], [4.301, 6.26, 19.154], [9.667, 9.768, 21.653], [0.919, 8.655, 21.366], [2.666, 4.518, 21.653], [7.915, 3.405, 21.364], [6.111, 7.24, 19.9], [4.035, 0.232, 17.309], [3.974, 3.134, 16.167], [5.033, 8.051, 17.844], [2.776, 4.921, 19.587], [9.666, 0.636, 23.126], [0.914, 5.93, 21.168], [10.051, 6.61, 13.931], [8.131, 0.168, 17.509], [1.301, 4.958, 17.287], [6.802, 3.88, 14.928], [9.289, 4.382, 13.738], [2.964, 8.872, 17.195], [0.844, 1.821, 16.602], [3.892, 1.149, 15.467], [6.108, -0.538, 19.481], [8.777, 2.184, 13.545], [2.574, 8.285, 13.88], [10.1, 3.42, 17.464], [1.978, 4.27, 14.238], [5.664, 5.558, 13.086], [6.074, 3.773, 17.104], [10.386, 7.248, 17.924], [10.112, -0.03, 15.008], [4.39, 5.688, 14.761], [1.93, 6.969, 15.671], [10.306, 0.679, 13.012]]}, "run_times": ["melt and quench of 2 cells with the learned potential PET-MAD, 64 runs (163 atoms): 2,431 to 6,362 s each on 4 vCPUs (AMD EPYC, Intel Xeon).", "r²SCAN relaxation, 128 runs (163 atoms): 152 to 1,458 s each on 16 vCPUs (AMD EPYC, Intel Xeon).", "HSE06 single point, 4 runs (163 atoms): 861 to 1,273 s each on 16 vCPUs (AMD EPYC, Intel Xeon)."]}